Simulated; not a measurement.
{"formula": "Ru2AlSn", "space_group": "P4/mmm", "property": "optical response and colour of a metal", "method": {"name": "r²SCAN", "program": "dft", "known_error": "In our tests on 21 metals, its reflectance near 633 nm missed the measured one by 4 percentage points in the median, but by 19 to 28 in copper, TiN and AuAl₂, and in an earlier test by 38 in VN."}, "notes": ["The spectrum is that of independent particles, without local fields or spin–orbit coupling. The free electrons' damping isn't calculated, but taken as 0.1 eV. The transitions between bands are smeared by 0.1 eV, and their lifetimes, which would smooth peaks and dips, are left out.", "A reflectance is a flat surface's at normal incidence, and the colour is that of its mirror reflection in daylight. They and ε are means over polarisations. The film is free-standing and has that mean ε, and the sunlight is AM1.5G. The sphere is far smaller than the wavelength, and a value for a range is a mean over photon energy.", "The lowest plasmon is taken as the first energy at which ε₁ rises through zero with an ε₂ under 2, or under 5 if that zero is sharp. The strongest peak of energy loss can lie far higher."], "values": {"unscreened_plasma_energy_of_free_electrons_eV": 6.03, "least_unscreened_plasma_energy_over_polarisations_eV": 5.89, "polarisation_of_plasmon_and_onset": "none, as they are those of the mean ε", "lowest_plasmon_eV": 1.45, "interband_onset_eV": null, "width_of_clear_window_above_plasmon_eV": 0.0, "reflectance_percent": {"450 nm": 44, "550 nm": 42, "633 nm": 38, "650 nm": 37}, "permittivity_at_633_nm": {"ε1": 9.1, "ε2": 11}, "interband_ε2": {"0.5 eV": 12, "0.75 eV": 4.1, "1 eV": 2.3, "1.25 eV": 2.1, "1.5 eV": 3.6, "2 eV": 11, "3 eV": 12, "5 eV": 6.3}, "colour_CIELAB": {"L*": 71, "a*": -3, "b*": -3, "C*": 4}, "sunlight_absorbed_by_an_opaque_piece_percent": 47, "daylight_through_a_10_nm_film_percent": 31, "width_of_hyperbolic_range_eV": 0.0, "absorption_of_a_small_sphere_in_water_um2_per_um3": {"400 to 700 nm": 13, "700 to 1350 nm": 12}, "mean_interband_ε2_from_800_to_2500_nm": 3.7}, "structure": {"cell": {"a": 3.098, "c": 6.162}, "sites": [["Ru", "2g", 0, 0, 0.2395], ["Al", "1c", 0.5, 0.5, 0], ["Sn", "1d", 0.5, 0.5, 0.5]], "relaxed_in": "r²SCAN", "starting_structure": "a calculated one from the Alexandria database"}, "ground_state": {"method": "r²SCAN", "program": "dft", "energy_above_hull_meV_per_atom": 28, "magnetic_order": "none"}, "notes_on_the_results": {"notes": ["The free electrons' plasma energy is 6.03 eV (6.1 across c and 5.9 along c). With the transitions between bands, the lowest plasmon lies at 1.45 eV, where the mean ε₁ rises through zero and ε₂, with the free electrons' part, is 4.4. With such a loss a zero counts only if its width is under a fifth of its energy, and this one's width is 0.27 eV, which depends on the assumed damping. By axis, the lowest plasmons are: 1.45 eV across c and none under 8 eV (a zero at 1.46 eV is too damped) along c.", "Up to 8 eV, the mean ε₂ of the transitions between bands has a local peak of 16 at 2.5 eV. It is already over 1 at 0.3 eV, the lowest energy that is looked at, so no onset is given. It is over 1 at the plasmon, so no clear window, in which it would stay under 1, opens there.", "At 633 nm, depending on the polarisation, it reflects 39% across c and 37% along c, a contrast of 2 points.", "Between 0.5 and 5 eV, a small sphere of it in water absorbs with its most prominent peak at 1.36 eV, where its cross-section for each volume is 36 μm² per μm³ and ε is −3.4 + 3.9i. The sphere's plasmon needs ε₁ near −3.5 and a small ε₂.", "From 3.87 eV to 4.01 eV, ε₁ is negative for one polarisation and positive for another. But to count as hyperbolic it has to be larger in size than ε₂ in both, and no such range is 0.05 eV wide. Within that stretch it comes nearest at 3.93 eV, where ε is 0.48 + 10i across c and −0.53 + 11i along c.", "The remaining notes are on the crystal's structure and ground state.", "Another structure of this formula, one built by analogy with a form of Ru₂AlGe, in space group Fm-3m, lies 24 meV per atom below the crystal."]}, "run_times": {"this_property": ["r²SCAN single point with independent-particle optics (4 atoms, 968 k-points, 484-point k-mesh for the optics, 54 bands, k·p interpolation between the k-points): 45 s on 4 vCPUs (Intel Xeon)."]}}